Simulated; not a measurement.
{"material": "amorphous Ge₄₆Zn₃₄Ti₂₀ oxide", "family": "optical oxide films and glasses", "design": {"base": "Ge", "second": "Zn", "second_percent": 34, "third": "Ti", "third_percent": 20, "fourth": null, "fourth_percent": 0}, "nominal_atomic_percent": {"Ge": 17.29, "O": 62.41, "Ti": 7.52, "Zn": 12.78}, "method": "One cell of this glass, which learned potentials quenched from the melt and DFT then relaxed. One cell's values scatter about the glass's. Springs kept the hot anions from pairing. So fast a quench leaves more disorder than a real glass has, and the composition may really crystallise or unmix. VASP then calculated the cells in r²SCAN+rVV10 at one k-point, without spin. A cell counts as relaxed if no force is over 0.15 eV/Å. A learned potential proposes how the ions follow a strain or a field, and directions in which it slides are pinned. That can leave one cell's modulus a fifth too high. The moduli are Voigt's averages, an upper bound. Neighbours are counted within 1.32 times the cation's usual distance to its three nearest anions, and their means are over the cations. The mean bond length averages each kind of bond's median. The formation energy is from the elements' crystals and molecules, whose runs had their own cutoff and k-meshes, with no correction. The electrons' responses are plain r²SCAN's. The spectrum is of independent electrons on a finer mesh, with the empty bands raised by HSE06's shift. Tauc's line is fitted where α is 30,000 to 200,000 per cm, and no gap is given where it ends well below the cells' lowest transitions. The index is at 633 nm, from ε∞ in a finite field, with that spectrum's dispersion.", "check_against_measurements": {"summary": "Against measurements on dense films and bulk glasses of oxides and oxynitrides, this method's mean error, and its root-mean-square error in a change, were: density 1% low and 5% (45 cases); Young's modulus 18% low and 21% (29 cases); index 1% high and 3% (34 cases); dielectric constant κ 3% low and 37% (76 cases); Tauc gap 13% low and 23% (31 cases, and 1 with no value). Over amorphous materials of all sorts, they were 1% high and 2% for 50 bond lengths, and 1% high and 13% for 53 coordination numbers. No formation energy or thermal conductivity was compared.", "properties": {"density": {"bar": "met", "least_change_taken_as_resolved": "12%"}, "Young's modulus": {"bar": "missed, with an error in a change of 21% (23% among films), against a bar of 11% and 64% for predicting no change", "least_change_taken_as_resolved": "26%"}, "refractive index": {"bar": "missed, with an error in a change of 4.1% among films, against a bar of 3.5% and 19% for predicting no change", "least_change_taken_as_resolved": "7%"}, "dielectric constant κ": {"bar": "missed, with an error in a change of 37% (45% among films), against a bar of 15% and 90% for predicting no change", "least_change_taken_as_resolved": "57%"}, "Tauc gap": {"bar": "missed, with an error in a change of 23%, against a bar of 9% and 39% for predicting no change", "least_change_taken_as_resolved": "26%"}, "mean bond length": {"bar": "missed, with an error in a change of 2.7% among films, against a bar of 2% and 22% for predicting no change", "least_change_taken_as_resolved": "4%"}, "mean coordination number": {"bar": "missed, with an error in a change of 13% (15% among films), against a bar of 10% and 69% for predicting no change", "least_change_taken_as_resolved": "17%"}}}, "atoms_in_the_cell": {"Ge": 17, "O": 62, "Ti": 8, "Zn": 12}, "density_g_per_cm3": 4.656, "youngs_modulus_gpa": 80.426, "mean_coordination": 4.676, "mean_bond_length_angstrom": 1.893, "formation_energy_ev_per_atom": -2.073, "bulk_modulus_gpa": 64.535, "shear_modulus_gpa": 31.118, "failures": [], "structure_from_the_learned_potential": {"cubic_cell_side_angstrom": 10.719, "positions_angstrom": {"Ge": [[7.828, 7.727, 3.344], [8.995, 3.736, 5.415], [9.632, 2.183, 9.495], [0.652, 5.554, 9.875], [4.72, 8.164, 9.822], [8.728, 4.791, 0.273], [5.251, 2.231, 1.444], [0.119, 8.573, 8.969], [3.829, 4.101, 3.44], [8.704, 1.147, 3.611], [3.466, 7.383, 7.117], [6.465, 10.315, 2.429], [1.998, 6.466, 4.695], [0.036, 7.629, 3.058], [7.966, 5.376, 7.837], [5.226, 6.72, 4.759], [2.252, 1.89, 1.436]], "O": [[7.973, 2.15, 8.955], [5.482, 3.228, 2.87], [4.924, 4.918, 4.74], [5.455, 1.491, 8.794], [4.491, 9.741, 10.661], [4.894, 9.608, 2.695], [0.46, 6.872, 8.707], [8.065, 5.074, 4.835], [7.91, 5.468, 9.592], [4.987, 3.275, 0.078], [2.523, 9.747, 3.352], [6.395, 0.891, 1.2], [6.456, 6.626, 3.432], [1.469, 9.689, 8.75], [3.553, 7.322, 4.246], [5.325, 2.469, 6.331], [8.949, 0.564, 2.003], [1.018, 1.569, 2.849], [4.612, 0.18, 5.199], [3.388, 7.582, 8.821], [7.902, 10.038, 10.141], [3.271, 2.672, 4.511], [10.22, 0.733, 10.336], [10.283, 8.747, 10.619], [0.044, 3.425, 5.417], [3.827, 3.999, 8.243], [1.692, 0.394, 5.404], [2.259, 4.827, 4.243], [9.748, 9.042, 7.636], [2.384, 2.171, 10.335], [2.556, 3.488, 2.121], [4.18, 5.453, 2.249], [10.187, 5.759, 0.455], [2.216, 6.339, 6.477], [8.22, 2.302, 6.175], [9.367, 4.625, 7.088], [4.798, 6.867, 0.285], [9.854, 0.442, 4.752], [3.879, 1.185, 1.807], [5.607, 8.519, 4.977], [9.402, 3.17, 0.232], [3.187, 8.936, 6.323], [5.948, 8.771, 8.764], [3.006, 1.432, 7.615], [7.383, 4.833, 1.388], [2.656, 8.27, 0.966], [4.987, 6.594, 6.605], [6.714, 4.172, 7.53], [7.079, 0.362, 3.921], [7.981, 7.036, 7.305], [10.518, 1.75, 7.981], [8.681, 2.879, 3.661], [9.22, 6.882, 2.686], [1.487, 6.71, 2.685], [2.191, 5.63, 10.707], [7.501, 0.018, 7.134], [10.676, 9.329, 2.836], [1.837, 0.129, 0.96], [7.527, 8.955, 2.043], [0.513, 4.015, 9.106], [0.362, 7.285, 4.84], [8.345, 8.52, 4.807]], "Ti": [[0.893, 0.009, 3.847], [3.879, 2.515, 9.09], [3.823, 1.652, 5.901], [3.287, 9.84, 1.489], [6.875, 2.133, 7.509], [9.241, 10.141, 0.556], [2.955, 6.508, 1.303], [3.95, 9.383, 4.559]], "Zn": [[6.09, 10.677, 9.765], [0.425, 3.584, 7.287], [9.466, 7.586, 6.152], [6.947, 9.808, 5.579], [9.383, 0.665, 6.734], [1.29, 3.11, 4.034], [7.797, 8.937, 8.251], [2.104, 10.398, 7.122], [4.954, 4.513, 6.733], [7.173, 4.395, 3.29], [5.577, 5.135, 0.691], [1.385, 0.574, 9.768]]}}, "structure_relaxed_by_dft": {"cubic_cell_side_angstrom": 10.658, "positions_angstrom": {"Ge": [[7.75, 7.688, 3.34], [8.958, 3.723, 5.387], [9.733, 2.378, 9.502], [0.575, 5.486, 9.871], [4.694, 8.121, 9.765], [8.624, 4.795, 0.384], [5.209, 2.212, 1.417], [0.153, 8.5, 8.912], [3.785, 4.059, 3.428], [8.643, 1.166, 3.634], [3.423, 7.314, 7.089], [6.444, 10.271, 2.406], [1.954, 6.433, 4.658], [0.011, 7.577, 2.962], [7.964, 5.337, 7.828], [5.182, 6.685, 4.741], [2.195, 1.863, 1.365]], "O": [[8.108, 2.262, 8.84], [5.426, 3.186, 2.857], [4.903, 4.874, 4.706], [5.495, 1.522, 8.773], [4.485, 9.694, 10.6], [4.84, 9.609, 2.687], [0.402, 6.765, 8.662], [7.985, 5.067, 4.883], [7.889, 5.454, 9.587], [4.935, 3.278, 0.063], [2.47, 9.632, 3.284], [6.351, 0.884, 1.146], [6.391, 6.572, 3.413], [1.52, 9.59, 8.682], [3.511, 7.288, 4.213], [5.364, 2.447, 6.282], [8.814, 0.537, 2.022], [0.969, 1.507, 2.783], [4.643, 0.145, 5.23], [3.347, 7.509, 8.793], [7.943, 10.02, 10.055], [3.248, 2.617, 4.472], [10.235, 0.888, 10.378], [10.28, 8.728, 10.559], [0.074, 3.412, 5.348], [3.771, 3.98, 8.147], [1.75, 0.361, 5.319], [2.244, 4.784, 4.251], [9.742, 9.021, 7.57], [2.356, 2.205, 10.219], [2.467, 3.458, 2.105], [4.121, 5.41, 2.228], [10.11, 5.754, 0.536], [2.148, 6.301, 6.448], [8.223, 2.249, 6.107], [9.369, 4.586, 7.066], [4.756, 6.813, 0.277], [9.817, 0.42, 4.74], [3.823, 1.177, 1.762], [5.558, 8.475, 4.933], [9.248, 3.169, 0.38], [3.173, 8.868, 6.287], [5.934, 8.719, 8.713], [3.031, 1.398, 7.579], [7.274, 4.869, 1.467], [2.631, 8.174, 0.902], [4.958, 6.545, 6.588], [6.702, 4.147, 7.518], [7.009, 0.401, 3.917], [7.992, 7.008, 7.314], [10.606, 1.654, 7.98], [8.645, 2.906, 3.628], [9.127, 6.803, 2.69], [1.459, 6.632, 2.635], [2.16, 5.484, 10.586], [7.452, 0.054, 7.143], [10.578, 9.283, 2.721], [1.834, 0.104, 0.852], [7.432, 8.866, 2.014], [0.306, 3.897, 9.121], [0.342, 7.306, 4.769], [8.265, 8.508, 4.795]], "Ti": [[0.865, 10.635, 3.8], [3.888, 2.522, 9.036], [3.853, 1.64, 5.874], [3.248, 9.765, 1.449], [6.913, 2.099, 7.501], [9.28, 10.172, 0.544], [2.909, 6.421, 1.246], [3.889, 9.341, 4.517]], "Zn": [[6.113, 10.625, 9.72], [0.438, 3.46, 7.22], [9.411, 7.555, 6.087], [6.822, 9.818, 5.583], [9.392, 0.611, 6.769], [1.244, 3.101, 3.906], [7.798, 8.872, 8.247], [2.099, 10.337, 7.053], [4.971, 4.464, 6.682], [7.047, 4.394, 3.356], [5.528, 5.114, 0.682], [1.357, 0.627, 9.55]]}}, "run_times": ["melt and quench on the learned potential PET-MAD-S 1.6 (with VASP's single points, to correct its pressure), 6 runs (98 to 101 atoms): 6,883 to 9,855 s each on 4 vCPUs (AMD EPYC, Intel Xeon).", "r²SCAN+rVV10 relaxation in VASP, 6 runs (98 to 101 atoms): 897 to 2,594 s each on 16 vCPUs (AMD EPYC, Intel Xeon).", "r²SCAN response to a field in VASP, 4 runs (101 atoms): 1,304 to 2,882 s each on 16 vCPUs (AMD EPYC, Intel Xeon).", "r²SCAN+rVV10 force constants in VASP, 4 runs (101 atoms): 1,126 to 1,982 s each on 16 vCPUs (AMD EPYC, Intel Xeon).", "r²SCAN+rVV10 elastic constants in VASP, 6 runs (98 to 101 atoms): 1,934 to 3,219 s each on 16 vCPUs (AMD EPYC, Intel Xeon).", "HSE06 levels in VASP, 4 runs (101 atoms): 372 to 444 s each on 16 vCPUs (AMD EPYC).", "r²SCAN optical spectrum in VASP, 4 runs (101 atoms): 656 to 1,270 s each on 16 vCPUs (AMD EPYC, Intel Xeon)."]}